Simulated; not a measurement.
{"formula": "LaSc2Al3", "space_group": "P4/mmm", "property": "relaxed structure and formation energy", "method": {"name": "r²SCAN", "program": "dft", "known_error": "On alloys and other crystals with few anions or none in our tests, it missed measured formation enthalpies by 0.05 eV per atom and volumes by 1.5% on average. Its competing phases and elements may have used any of our builds. Put on one zero, their energies agreed within 0.13 meV per atom in nine of ten, but about one magnetic run in fifty ended in another state."}, "notes": ["A learned potential took the relaxation's first steps, and DFT finished it. No distortion of lower symmetry was looked for, except any that an order of spins or orbitals brings, so the crystal may be unstable against one.", "The hull is built from a list of measured and predicted phases of these elements, in the same method. Most of those were relaxed by a learned potential and then loosely by DFT, which in a few left the potential's cell as it was.", "In our tests the cohesive energies of 22 transition metals missed by 0.4 eV per atom on average, and a compound carries its elements' errors in proportion.", "The states at the Fermi level are averaged over about 0.1 eV.", "A label such as Al1 counts that element's sites, in the structure's order.", "The formation energy is relative to double hcp La, hcp Sc (ferromagnetic in r²SCAN, unlike the real metal; the moments lower that metal by about 40 meV per Sc atom) and fcc Al.", "Our list of phases has no other structure of this formula, so none was compared."], "values": {"formation_energy_eV_per_atom": -0.428, "energy_above_hull_meV_per_atom": 46, "cohesive_energy_eV_per_atom": 4.22, "band_gap_eV": 0.0, "states_at_fermi_level_per_eV_per_atom": 0.52, "unenhanced_sommerfeld_coefficient_mJ_per_K2_per_mol_of_atoms": 1.22, "density_g_per_cm3": 3.93, "volume_Å3_per_atom": 21.84, "magnetic_order": "none", "dimensions_of_bonding": 3, "is_polar": false, "nearest_neighbours_Å": {"Sc–Al": 2.92, "La–Al": 3.3}, "neighbours": {"La": "8 Al at 3.30 Å, 4 La at 3.51 Å and 2 Sc at 3.72 Å", "Sc": "8 Al (4 at 2.92 and 4 at 2.96 Å), 5 Sc (1 at 3.22 and 4 at 3.51 Å) and 1 La at 3.72 Å", "Al1": "8 Sc at 2.96 Å and 2 Al at 3.16 Å", "Al2": "4 Sc at 2.92 Å, 1 Al at 3.16 Å and 4 La at 3.30 Å"}, "lowest_mixture_of_other_formulas": [{"formula": "ScAl", "space_group": "Pbam", "share_of_atoms": 0.667, "formation_energy_eV_per_atom": -0.479, "structure_is_from": "OQMD"}, {"formula": "LaAl", "space_group": "Cmcm", "share_of_atoms": 0.333, "formation_energy_eV_per_atom": -0.466, "structure_is_from": "the Materials Project"}], "energy_above_that_mixture_meV_per_atom": 46}, "structure": {"cell": {"a": 3.505, "c": 10.663}, "sites": [["La", "1a", 0, 0, 0], ["Sc", "2g", 0, 0, 0.3489], ["Al", "1d", 0.5, 0.5, 0.5], ["Al", "2h", 0.5, 0.5, 0.2039]], "relaxed_in": "r²SCAN", "before_relaxation": {"source": "a calculated one from the Alexandria database", "space_group": "P4/mmm", "cell": {"a": 3.497, "c": 10.719}, "sites": [["La", "1a", 0, 0, 0], ["Sc", "2g", 0, 0, 0.3482], ["Al", "1d", 0.5, 0.5, 0.5], ["Al", "2h", 0.5, 0.5, 0.2014]]}}, "notes_on_the_results": {"notes": ["The relaxed crystal is itself among the listed phases, one from Alexandria.", "No lower state came from starting with parallel or opposed spins."]}, "run_times": {"relaxation_and_ground_state": ["The learned potential PET-MAD, first guess at the structure, which DFT may not use (6 atoms): 13 s on 4 vCPUs (AMD EPYC).", "r²SCAN single point, 10 runs: from 6 s (6 atoms, 256 k-points, light settings) to 25 s (12 atoms, 128 k-points, spin-polarised, light settings) on 4 vCPUs (AMD EPYC), summing to 2.3 min.", "r²SCAN relaxation (6 atoms, 288 k-points, 6 steps): 13 s on 4 vCPUs (AMD EPYC).", "r²SCAN single point with band energies (6 atoms, 324 k-points, bands at 164 k-points): 9 s on 4 vCPUs (AMD EPYC).", "Together these used 11 vCPU-minutes."]}}